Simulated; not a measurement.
{"material": "amorphous In₀.₈Mg₀.₂O₁.₄ on monolayer WSe₂", "family": "amorphous insulators on monolayer channels", "design": {"channel": "WSe2", "host": "In", "guest": "Mg", "share": 0.2, "nitrogen": 0}, "what": "one periodic stack of amorphous In₀.₈Mg₀.₂O₁.₄ and monolayer WSe₂, with two interfaces", "formula": "In48Mg12W12H8O88Se24", "method": "A stack is periodic, with one perfect trigonal prismatic sheet of 12 formula units between the two faces of a film of the insulator. The film was melted and quenched alone by the learned potential PET-MAD, with every mass set to 25 u, and four hydrogens on each face, which extra anions balance (two H₂O in an oxide). Restraints kept it within 21 Å, the anions apart, and each hydrogen on an anion near its face. That potential, with D3's dispersion, laid the sheet on the film and set the stack's height. Then r²SCAN+rVV10 relaxed its atoms for up to about eight steps at Γ, and r²SCAN at one other k-point lined up the sheet and the film's middle by the potentials at their atoms. The insulator's edges are medians over 6 cells of the glass alone, which PET-MAD quenched and r²SCAN relaxed. They are from PBE0 with 1/ε∞ of exact exchange, in one snapshot of PET-MAD's zero-point and 300 K vibrations. The sheet is cut from the 2H crystal, as r²SCAN+rVV10 relaxes that. Its edges are the free sheet's in HSE06, each moved as spin–orbit coupling moves r²SCAN's. The code is our DFT code, but for the crystal, the spin–orbit shifts and the glass's ε∞, which are VASP's.", "check_against_measurements": {"summary": "This method failed its check, against 20 barriers for holes by photoemission on MoS₂ and WS₂ of one or more layers. A change of insulator was 1.31 eV off (root mean square), where 0.5 was allowed and predicting no change gives 1.28. The values were 1.0 eV off, and the worst, one each of TiO₂ and ZnO, 2.5 eV. Three changes of channel on silica were 0.95 eV off, against 0.57. Six conduction edges by internal photoemission were from 0.4 eV too low to 1.4 eV too high. These figures are from before hydrogen was tethered to the anions in the melt. The channel's gap, which the barrier for electrons subtracts, is unchecked, as are the density, the permittivity and the bonds.", "properties": {}}, "caveats": ["The barriers rest on the dipoles of the film's faces, which the potential and the assumed amount of hydrogen set, and the standard errors leave that out. The potential feels no long-range field, and nothing keeps a film unpolarised. So a stack's barriers are for the film's middle, between faces whose own can differ by 2 eV. An insulator that is grown on a sheet may meet it quite differently, and its screening of the sheet's gap isn't included.", "A stack has a gap if r²SCAN gives it over 0.3 eV at its one k-point. The others are averaged in, and the mean is unsound if they are the majority.", "By our own rule, a cell is partly crystallised if its cations' strongest Bragg peak is over half a perfect crystal's. Glassy ones have 0.15 to 0.4 of it, and some lie between.", "The hybrid's gaps of these glasses can miss those of real films by about 2 eV either way. Silica's is 9.9 eV against a measured 8.9 (Afanas'ev and Stesmans, 2000).", "The quick quench leaves defects in some films, such as molecules of water, or silicon with under four anions."], "this_stack": {"electron_barrier_ev": -1.105, "hole_barrier_ev": 2.173, "r2scan_gap_at_one_k_point_ev": 1.408}, "mean_of_all_stacks": {"electron_barrier_ev": -1.091, "hole_barrier_ev": 2.159, "percent_with_a_gap": 100.0}, "partly_crystallised": false, "strongest_bragg_peak_of_the_cations": 0.41, "closest_pair_across_without_hydrogen": {"atoms": "Se–O", "angstrom": 2.92}, "hydrogens_on_no_anion": 0, "oxygens_with_two_or_more_hydrogens": 0, "quench_ps": 15.3, "structure_from_learned_potential": {"lattice_angstrom": [[11.424, 0.0, 0.0], [-5.712, 9.894, 0.0], [0.0, 0.0, 25.858]], "sites_fractional": [["W", 0.2153, 0.7117, 0.0609], ["Se", 0.8813, 0.3757, 0.9981], ["Se", 0.882, 0.3795, 0.1252], ["W", 0.3821, 0.0454, 0.0611], ["Se", 0.0485, 0.7114, 0.9962], ["Se", 0.049, 0.7128, 0.1246], ["W", 0.2168, 0.212, 0.062], ["Se", 0.8807, 0.8784, 0.9974], ["Se", 0.8817, 0.8768, 0.1254], ["W", 0.3815, 0.5449, 0.062], ["Se", 0.0496, 0.2125, 0.9994], ["Se", 0.0487, 0.2109, 0.1263], ["W", 0.5478, 0.8777, 0.0623], ["Se", 0.2149, 0.5439, 0.9971], ["Se", 0.2154, 0.5467, 0.1262], ["W", 0.5479, 0.3782, 0.0616], ["Se", 0.2155, 0.0459, 0.9966], ["Se", 0.2163, 0.0451, 0.1249], ["W", 0.714, 0.7106, 0.0616], ["Se", 0.3813, 0.3783, 0.9973], ["Se", 0.382, 0.3786, 0.1265], ["W", 0.881, 0.044, 0.0623], ["Se", 0.5477, 0.7116, 0.9976], ["Se", 0.5482, 0.7108, 0.1265], ["W", 0.7135, 0.2098, 0.0621], ["Se", 0.3829, 0.8784, 0.997], ["Se", 0.3802, 0.8781, 0.1258], ["W", 0.882, 0.5457, 0.061], ["Se", 0.549, 0.2118, 0.9973], ["Se", 0.5476, 0.2116, 0.1262], ["W", 0.0492, 0.8788, 0.0607], ["Se", 0.7144, 0.5444, 0.997], ["Se", 0.7155, 0.5446, 0.1257], ["W", 0.05, 0.3793, 0.0625], ["Se", 0.7147, 0.0436, 0.9984], ["Se", 0.7147, 0.0444, 0.1267], ["O", 0.385, 0.1885, 0.4568], ["Mg", 0.911, 0.2599, 0.8784], ["O", 0.5472, 0.6645, 0.7577], ["O", 0.7159, 0.9237, 0.5445], ["In", 0.0463, 0.443, 0.5696], ["O", 0.2646, 0.4967, 0.6835], ["O", 0.7788, 0.2493, 0.2423], ["O", 0.2859, 0.1654, 0.869], ["O", 0.9605, 0.5899, 0.5531], ["In", 0.9466, 0.7491, 0.2625], ["In", 0.5423, 0.1893, 0.7221], ["O", 0.1833, 0.0197, 0.7225], ["In", 0.6537, 0.9415, 0.3827], ["O", 0.8085, 0.814, 0.2782], ["In", 0.7004, 0.1841, 0.4836], ["In", 0.1031, 0.731, 0.3534], ["In", 0.2241, 0.0727, 0.2825], ["O", 0.7186, 0.7813, 0.8384], ["In", 0.8509, 0.9829, 0.8357], ["Mg", 0.9342, 0.2138, 0.2819], ["O", 0.9645, 0.3979, 0.4286], ["O", 0.7819, 0.8443, 0.3997], ["In", 0.0639, 0.5207, 0.2582], ["In", 0.9336, 0.9545, 0.3442], ["O", 0.8472, 0.1545, 0.8072], ["O", 0.0526, 0.03, 0.4192], ["O", 0.4505, 0.5424, 0.8742], ["O", 0.0886, 0.3634, 0.2346], ["O", 0.6442, 0.2516, 0.4188], ["O", 0.3926, 0.917, 0.5725], ["O", 0.0305, 0.4676, 0.7623], ["O", 0.3496, 0.2784, 0.2626], ["O", 0.0814, 0.9333, 0.2219], ["O", 0.2077, 0.3158, 0.4694], ["O", 0.0151, 0.214, 0.7146], ["In", 0.9952, 0.918, 0.5774], ["O", 0.5338, 0.8059, 0.4453], ["O", 0.7924, 0.9639, 0.6914], ["O", 0.9056, 0.0852, 0.906], ["In", 0.8074, 0.287, 0.3705], ["O", 0.7551, 0.3117, 0.6826], ["O", 0.2931, 0.3676, 0.7766], ["O", 0.6377, 0.28, 0.3174], ["O", 0.8806, 0.5974, 0.327], ["In", 0.0865, 0.8052, 0.7137], ["O", 0.4539, 0.6781, 0.5543], ["O", 0.4605, 0.1256, 0.6508], ["O", 0.769, 0.1078, 0.33], ["In", 0.8269, 0.4478, 0.7475], ["O", 0.7643, 0.5104, 0.4676], ["O", 0.5473, 0.8884, 0.8037], ["O", 0.2286, 0.6483, 0.3675], ["In", 0.9694, 0.5497, 0.4734], ["O", 0.888, 0.7878, 0.72], ["O", 0.1082, 0.3304, 0.8613], ["O", 0.8572, 0.2937, 0.5375], ["In", 0.4368, 0.4811, 0.7169], ["In", 0.1766, 0.7672, 0.5692], ["In", 0.2629, 0.0881, 0.6461], ["Mg", 0.1709, 0.2195, 0.5342], ["In", 0.7705, 0.6059, 0.5373], ["In", 0.3264, 0.7525, 0.4369], ["O", 0.9701, 0.281, 0.6233], ["O", 0.9846, 0.0771, 0.5362], ["O", 0.6929, 0.101, 0.6117], ["In", 0.359, 0.5037, 0.5076], ["O", 0.6195, 0.506, 0.2712], ["O", 0.1195, 0.8677, 0.6279], ["In", 0.2563, 0.3869, 0.2731], ["O", 0.215, 0.3953, 0.5706], ["Mg", 0.6331, 0.7675, 0.6013], ["O", 0.9525, 0.4563, 0.8783], ["O", 0.1828, 0.6127, 0.6127], ["O", 0.6911, 0.4636, 0.6045], ["In", 0.084, 0.8831, 0.4545], ["In", 0.3876, 0.0824, 0.5273], ["O", 0.1873, 0.7226, 0.276], ["In", 0.5209, 0.8713, 0.5234], ["In", 0.1334, 0.5727, 0.6932], ["O", 0.9811, 0.695, 0.4192], ["In", 0.0811, 0.3135, 0.7826], ["O", 0.3471, 0.305, 0.6662], ["O", 0.3378, 0.5659, 0.4353], ["O", 0.9555, 0.5992, 0.6883], ["O", 0.4177, 0.0568, 0.7867], ["In", 0.6025, 0.6796, 0.2768], ["In", 0.7765, 0.6195, 0.6632], ["O", 0.4879, 0.9601, 0.3513], ["O", 0.3427, 0.1595, 0.3543], ["In", 0.7597, 0.436, 0.2689], ["In", 0.7129, 0.2911, 0.5998], ["In", 0.8469, 0.9548, 0.4747], ["In", 0.3828, 0.7621, 0.3038], ["In", 0.5995, 0.8509, 0.7225], ["In", 0.477, 0.393, 0.5977], ["O", 0.1834, 0.66, 0.4973], ["O", 0.2488, 0.8828, 0.4131], ["O", 0.6084, 0.0437, 0.7182], ["O", 0.2585, 0.7775, 0.7103], ["In", 0.4958, 0.3543, 0.3264], ["In", 0.2197, 0.0426, 0.8057], ["In", 0.3442, 0.8477, 0.7839], ["O", 0.9859, 0.3874, 0.3245], ["O", 0.0749, 0.8873, 0.3238], ["O", 0.7049, 0.1697, 0.8878], ["Mg", 0.8507, 0.1188, 0.5715], ["O", 0.5284, 0.5741, 0.6397], ["O", 0.5428, 0.9015, 0.2527], ["O", 0.042, 0.1175, 0.2959], ["In", 0.4361, 0.0737, 0.4018], ["O", 0.8995, 0.8092, 0.5035], ["In", 0.8129, 0.1593, 0.6842], ["In", 0.1492, 0.4406, 0.3956], ["O", 0.2834, 0.6716, 0.8262], ["In", 0.0763, 0.6147, 0.8267], ["O", 0.6623, 0.5075, 0.7275], ["O", 0.5908, 0.2485, 0.5325], ["Mg", 0.5061, 0.9758, 0.6382], ["O", 0.5307, 0.4777, 0.5204], ["O", 0.3171, 0.1975, 0.5702], ["O", 0.9236, 0.571, 0.2247], ["O", 0.7797, 0.0822, 0.4425], ["Mg", 0.4887, 0.6983, 0.8278], ["In", 0.9841, 0.0092, 0.7155], ["O", 0.0708, 0.0799, 0.6367], ["O", 0.5755, 0.4948, 0.3914], ["O", 0.4898, 0.0081, 0.4757], ["O", 0.2495, 0.3612, 0.355], ["O", 0.5137, 0.8074, 0.6489], ["O", 0.877, 0.5911, 0.8069], ["In", 0.2402, 0.2135, 0.4107], ["In", 0.297, 0.3442, 0.8571], ["O", 0.8013, 0.7476, 0.6009], ["In", 0.1539, 0.2979, 0.6505], ["O", 0.6641, 0.2865, 0.7844], ["O", 0.3918, 0.596, 0.2617], ["Mg", 0.5893, 0.0872, 0.2867], ["O", 0.1717, 0.933, 0.5268], ["O", 0.5429, 0.7457, 0.3422], ["Mg", 0.3688, 0.6244, 0.6243], ["Mg", 0.5695, 0.3652, 0.4648], ["O", 0.3922, 0.0448, 0.2602], ["Mg", 0.7837, 0.6011, 0.3957], ["In", 0.6387, 0.103, 0.8112], ["O", 0.0264, 0.0347, 0.7967], ["In", 0.7539, 0.6716, 0.7834], ["Mg", 0.5208, 0.638, 0.4042], ["O", 0.1458, 0.824, 0.8006], ["H", 0.7883, 0.2507, 0.2052], ["H", 0.0252, 0.9741, 0.2186], ["H", 0.5175, 0.8847, 0.2168], ["H", 0.3604, 0.9776, 0.2333], ["H", 0.8705, 0.4604, 0.8742], ["H", 0.6495, 0.1953, 0.9071], ["H", 0.5199, 0.5514, 0.8976], ["H", 0.9999, 0.1116, 0.9088]]}, "structure_after_r2scan": {"lattice_angstrom": [[11.424, 0.0, 0.0], [-5.712, 9.894, 0.0], [0.0, 0.0, 25.858]], "sites_fractional": [["W", 0.2464, 0.6678, 0.0617], ["Se", 0.9135, 0.3334, 0.9984], ["Se", 0.9147, 0.3377, 0.126], ["W", 0.4119, 0.0016, 0.0624], ["Se", 0.0803, 0.6697, 0.9969], ["Se", 0.0804, 0.6686, 0.126], ["W", 0.2481, 0.1685, 0.0636], ["Se", 0.9128, 0.8368, 0.9977], ["Se", 0.9116, 0.8324, 0.1264], ["W", 0.4124, 0.5021, 0.0629], ["Se", 0.0822, 0.1682, 0.9999], ["Se", 0.0807, 0.1691, 0.1281], ["W", 0.5802, 0.8361, 0.0634], ["Se", 0.2465, 0.5009, 0.9974], ["Se", 0.2468, 0.503, 0.1275], ["W", 0.5791, 0.3366, 0.0624], ["Se", 0.2467, 0.0032, 0.9975], ["Se", 0.2469, 0.0006, 0.1273], ["W", 0.7457, 0.6677, 0.062], ["Se", 0.4117, 0.3354, 0.998], ["Se", 0.414, 0.3365, 0.128], ["W", 0.9123, 0.0019, 0.0633], ["Se", 0.579, 0.6693, 0.9984], ["Se", 0.5803, 0.6684, 0.1276], ["W", 0.7458, 0.1675, 0.0629], ["Se", 0.4143, 0.8357, 0.9978], ["Se", 0.4111, 0.8345, 0.1268], ["W", 0.9129, 0.503, 0.0615], ["Se", 0.5789, 0.1688, 0.999], ["Se", 0.5784, 0.169, 0.1271], ["W", 0.0805, 0.8362, 0.0621], ["Se", 0.7455, 0.5017, 0.9969], ["Se", 0.7463, 0.5016, 0.1263], ["W", 0.0819, 0.336, 0.063], ["Se", 0.7456, 0.0009, 0.9987], ["Se", 0.7465, 0.0027, 0.1284], ["O", 0.3744, 0.1945, 0.4582], ["Mg", 0.9075, 0.2765, 0.8803], ["O", 0.5419, 0.6791, 0.7568], ["O", 0.7092, 0.9306, 0.5451], ["In", 0.064, 0.4524, 0.5634], ["O", 0.2568, 0.5072, 0.6831], ["O", 0.7733, 0.2626, 0.2424], ["O", 0.2741, 0.1768, 0.8686], ["O", 0.955, 0.6381, 0.5503], ["In", 0.944, 0.7591, 0.2613], ["In", 0.5365, 0.2033, 0.721], ["O", 0.1733, 0.0308, 0.7222], ["In", 0.6428, 0.9507, 0.3834], ["O", 0.8007, 0.8163, 0.2785], ["In", 0.6991, 0.2016, 0.4842], ["In", 0.0892, 0.7301, 0.3542], ["In", 0.2162, 0.0782, 0.2837], ["O", 0.7158, 0.7992, 0.8377], ["In", 0.8515, 0.9994, 0.8383], ["Mg", 0.9247, 0.2196, 0.2817], ["O", 0.9505, 0.4036, 0.4265], ["O", 0.7719, 0.8617, 0.3993], ["In", 0.0545, 0.5257, 0.2569], ["In", 0.9232, 0.9588, 0.3436], ["O", 0.8451, 0.1689, 0.8075], ["O", 0.0434, 0.0343, 0.4197], ["O", 0.4479, 0.5558, 0.8711], ["O", 0.0791, 0.368, 0.2332], ["O", 0.6352, 0.2605, 0.4185], ["O", 0.3817, 0.9219, 0.5718], ["O", 0.0218, 0.4782, 0.7621], ["O", 0.3394, 0.283, 0.2634], ["O", 0.0769, 0.9485, 0.2223], ["O", 0.1969, 0.3217, 0.4704], ["O", 0.006, 0.2289, 0.7126], ["In", 0.9888, 0.9228, 0.5766], ["O", 0.5189, 0.8119, 0.4454], ["O", 0.7862, 0.9787, 0.6856], ["O", 0.917, 0.1084, 0.9069], ["In", 0.7968, 0.2985, 0.3681], ["O", 0.7532, 0.329, 0.6803], ["O", 0.2846, 0.3763, 0.7755], ["O", 0.6289, 0.2882, 0.3165], ["O", 0.8712, 0.5982, 0.327], ["In", 0.077, 0.8163, 0.7147], ["O", 0.4446, 0.688, 0.5534], ["O", 0.4522, 0.1338, 0.6508], ["O", 0.7587, 0.1163, 0.3305], ["In", 0.8209, 0.4618, 0.7473], ["O", 0.7492, 0.5173, 0.4681], ["O", 0.5391, 0.9015, 0.801], ["O", 0.2173, 0.6513, 0.3679], ["In", 0.9472, 0.5438, 0.4779], ["O", 0.8785, 0.8016, 0.7201], ["O", 0.1051, 0.3491, 0.8607], ["O", 0.8651, 0.3542, 0.5322], ["In", 0.4298, 0.4934, 0.717], ["In", 0.1641, 0.7742, 0.5708], ["In", 0.2555, 0.0972, 0.6465], ["Mg", 0.1697, 0.2244, 0.5344], ["In", 0.7597, 0.6225, 0.5362], ["In", 0.3078, 0.7443, 0.4392], ["O", 0.9667, 0.2881, 0.6168], ["O", 0.981, 0.086, 0.5363], ["O", 0.6912, 0.1218, 0.6071], ["In", 0.3541, 0.5136, 0.5059], ["O", 0.6073, 0.5104, 0.2702], ["O", 0.1135, 0.8795, 0.6292], ["In", 0.2448, 0.3907, 0.273], ["O", 0.224, 0.4039, 0.5718], ["Mg", 0.6256, 0.7781, 0.6017], ["O", 0.9453, 0.4712, 0.879], ["O", 0.1713, 0.6181, 0.6125], ["O", 0.6837, 0.479, 0.604], ["In", 0.0704, 0.8833, 0.4553], ["In", 0.3825, 0.0904, 0.5284], ["O", 0.1772, 0.7276, 0.2765], ["In", 0.5165, 0.8825, 0.5225], ["In", 0.1237, 0.5815, 0.693], ["O", 0.971, 0.6938, 0.4208], ["In", 0.0692, 0.319, 0.7828], ["O", 0.3421, 0.3151, 0.6671], ["O", 0.3301, 0.5673, 0.4328], ["O", 0.9473, 0.6121, 0.6882], ["O", 0.4107, 0.0714, 0.7849], ["In", 0.5933, 0.6852, 0.2768], ["In", 0.7699, 0.6322, 0.6629], ["O", 0.4775, 0.9676, 0.3519], ["O", 0.3335, 0.1638, 0.3558], ["In", 0.7495, 0.445, 0.2669], ["In", 0.7222, 0.3186, 0.5972], ["In", 0.8461, 0.9714, 0.4734], ["In", 0.3728, 0.7672, 0.3044], ["In", 0.5962, 0.8664, 0.7213], ["In", 0.4688, 0.4042, 0.5982], ["O", 0.1635, 0.6296, 0.5015], ["O", 0.2399, 0.882, 0.4179], ["O", 0.6082, 0.0613, 0.7166], ["O", 0.2477, 0.786, 0.7104], ["In", 0.4857, 0.3589, 0.3263], ["In", 0.213, 0.0577, 0.8045], ["In", 0.3359, 0.862, 0.7832], ["O", 0.9811, 0.3947, 0.3238], ["O", 0.066, 0.8905, 0.3248], ["O", 0.6999, 0.1729, 0.8868], ["Mg", 0.8454, 0.1102, 0.5764], ["O", 0.5197, 0.5862, 0.6399], ["O", 0.5337, 0.9079, 0.2537], ["O", 0.0314, 0.1221, 0.296], ["In", 0.4252, 0.0769, 0.4039], ["O", 0.8867, 0.8219, 0.5016], ["In", 0.8081, 0.1768, 0.682], ["In", 0.1343, 0.4429, 0.3942], ["O", 0.2768, 0.6867, 0.8259], ["In", 0.0689, 0.6257, 0.8265], ["O", 0.6544, 0.5193, 0.7273], ["O", 0.5867, 0.2608, 0.5329], ["Mg", 0.5035, 0.9919, 0.6357], ["O", 0.5229, 0.4878, 0.5206], ["O", 0.3143, 0.2055, 0.5712], ["O", 0.9175, 0.581, 0.224], ["O", 0.7706, 0.0927, 0.4448], ["Mg", 0.4795, 0.7122, 0.8266], ["In", 0.975, 0.0219, 0.714], ["O", 0.064, 0.0913, 0.6358], ["O", 0.5665, 0.5019, 0.3899], ["O", 0.4899, 0.0235, 0.4774], ["O", 0.2348, 0.362, 0.3551], ["O", 0.5072, 0.8217, 0.6482], ["O", 0.8716, 0.6067, 0.8058], ["In", 0.2299, 0.219, 0.4114], ["In", 0.2922, 0.359, 0.8561], ["O", 0.7937, 0.762, 0.6015], ["In", 0.1491, 0.3083, 0.6504], ["O", 0.6603, 0.298, 0.7831], ["O", 0.3809, 0.6004, 0.2629], ["Mg", 0.5782, 0.0934, 0.287], ["O", 0.1641, 0.9416, 0.5269], ["O", 0.5353, 0.7548, 0.3418], ["Mg", 0.3623, 0.637, 0.6243], ["Mg", 0.5586, 0.3702, 0.4662], ["O", 0.3816, 0.0484, 0.2611], ["Mg", 0.774, 0.5961, 0.3953], ["In", 0.6358, 0.1153, 0.8098], ["O", 0.0225, 0.0575, 0.7948], ["In", 0.7456, 0.6847, 0.7833], ["Mg", 0.5138, 0.6456, 0.4027], ["O", 0.1383, 0.8381, 0.8006], ["H", 0.7844, 0.2618, 0.2053], ["H", 0.0193, 0.9887, 0.2211], ["H", 0.5078, 0.8911, 0.2178], ["H", 0.3449, 0.9728, 0.2376], ["H", 0.8644, 0.4784, 0.8771], ["H", 0.6409, 0.1883, 0.9089], ["H", 0.5161, 0.568, 0.8959], ["H", 0.014, 0.1457, 0.9053]]}, "definitions": "The barrier for holes is the channel's valence edge less the insulator's, and that for electrons is the insulator's conduction edge less the channel's. By our own rule, the glass's valence edge passes over one filled level for every 20 anions, which in oxides usually puts it 0.2 to 0.7 eV under the highest, and with nitrogen can put it further. Its conduction edge passes over up to as many empty levels that are spread over fewer than ten atoms.", "run_times": ["r²SCAN and HSE06 on the channel in our DFT code, 2 runs (3 to 12 atoms): 24 to 45 s each on 16 vCPUs (AMD EPYC, Intel Xeon).", "melt, quench and vibrations of the glass with PET-MAD, 6 runs (120 atoms): 2,416 to 3,695 s each on 4 vCPUs (AMD EPYC).", "r²SCAN relaxation of the glass in our DFT code, 6 runs (120 atoms): 203 to 522 s each on 16 vCPUs (AMD EPYC).", "levels of the glass in our DFT code, once with HSE06 and twice with dielectric-dependent PBE0, 6 runs (120 atoms): 329 to 524 s each on 16 vCPUs (AMD EPYC).", "melt and quench of the film with PET-MAD, 16 runs (156 atoms): 2,394 to 3,899 s each on 4 vCPUs (AMD EPYC).", "relaxation of the sheet on the film with PET-MAD and D3, 16 runs (192 atoms): 492 to 819 s each on 4 vCPUs (AMD EPYC).", "r²SCAN+rVV10 relaxation of the stack in our DFT code, 16 runs (192 atoms): 117 to 301 s each on 16 vCPUs (AMD EPYC, Intel Xeon)."]}